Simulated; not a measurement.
{"formula": "In2MoO6", "space_group": "P4_2/mnm", "property": "point defect", "of": {"defect": "interstitial In"}, "method": {"name": "HSE06 supercell at one k-point, with the atoms held where r²SCAN left them after a search in PBEsol, and corrected for its size", "program": "VASP 6.6.1, with our DFT code for the band gap and the permittivities, and pydefect 0.10.1 for the correction"}, "notes": ["Charges from +3 to +1 were calculated, in a supercell of 72 atoms whose images lie 9.6 Å apart. There, at one mean-value k-point, away from Γ, VASP relaxed seven defect structures with PBEsol, and then, with r²SCAN, the best at each charge that the defect held. A relaxation stops, often at its first step in the second functional, once it is predicted to gain under 4 meV more in the first or 8 meV in the second, and that gain is counted. One that runs out of steps may have up to 50 meV left. The size correction (after Kumagai and Oba) uses a static permittivity of 38 to 40 by axis.", "Only its likeliest places were calculated, so a lower one may have been missed. Only the nearest neighbours are listed, so longer bonds may be left out.", "The remaining notes are on the crystal's structure and ground state.", "The gap in r²SCAN is typically 20 to 30% too narrow, by our tests."], "caution": "Some of these results are doubtful; see the notes after them.", "values": {"host_band_gap_eV": 2.32, "stable_charges": null, "transition_levels": [{"charges": "+3/+2", "above_valence_band_eV": null, "below_conduction_band_eV": null}, {"charges": "+2/+1", "above_valence_band_eV": null, "below_conduction_band_eV": null}, {"charges": "+1/0", "above_valence_band_eV": null, "below_conduction_band_eV": null}]}, "structure": {"cell": {"a": 4.815, "c": 9.549}, "sites": [["In", "4e", 0, 0, 0.3354], ["Mo", "2a", 0, 0, 0], ["O", "4f", 0.2827, 0.2827, 0], ["O", "8j", 0.3118, 0.3118, 0.3505]], "relaxed_in": "r²SCAN", "starting_structure": "a calculated one from the Alexandria database"}, "ground_state": {"method": "r²SCAN", "program": "our DFT code", "energy_above_hull_meV_per_atom": 79, "magnetic_order": "none"}, "notes_on_the_results": {"notes": ["VASP then ran HSE06 on two of the defect's structures and on the perfect cell, with the atoms held. Those are the states that were stable in r²SCAN or might become so, and the hybrid hasn't tested any other charge. The valence-band top is the perfect cell's highest level, moved by r²SCAN's step from its k-point to the true top, and the gap of 2.3 eV is HSE06's by our DFT code.", "As the Fermi level rises through the gap, the defect's charge seems to go from +3 to +2, then +1, then 0. (+3/+2) isn't settled: at a charge of +2, the study in r²SCAN, with self-interaction taken out, traps its electron, and the hybrid binds it less than that study does, and by under 0.6 eV if at all, on a structure from that study. (+2/+1) isn't settled: at a charge of +2, the study in r²SCAN, with self-interaction taken out, traps its electron, and the hybrid binds it less than that study does, and by under 0.6 eV if at all, on a structure from that study. (+1/0) isn't settled: at a charge of +1, a further electron may well be held like the one before it, but this method can't show by how much. It isn't known whether the defect can turn negative.", "Counting from the valence-band top, the study from r²SCAN's energies, in the same gap, has (+3/+2) at 2.00 eV; (+2/+1) not settled; (+1/0) not settled. That study's energy at a charge of +2 isn't plain r²SCAN's, whose self-interaction tends to spread a carrier. The trapped electron's energy is taken from its orbital, as calculated in the same structure without that carrier. Not all of that study's levels are settled.", "At a charge of +3, it has 6 O at 2.02 to 2.27 Å, and one In atom has moved 0.9 Å away from it.", "With self-interaction taken out, the study in r²SCAN traps an electron 0.32 eV from the conduction-band bottom, at a charge of +2. Methods can differ by half an eV or more on such a carrier, even on one structure.", "These further numbers aren't settled. A state at a charge of +2 isn't counted, since a carrier is bound less than in r²SCAN with its self-interaction taken out. If it is counted, then by HSE06's own states, at +3 and +2, (+3/+2) lies 0.24 eV below the conduction-band bottom."], "on_the_method": {"known_error": "This sort of defect wasn't checked systematically, but donors' levels deeper than 0.1 eV were 0.3 eV from measured ones on average, and anion vacancies' 0.5 eV."}}, "run_times": {"this_property": ["Our DFT code, r²SCAN single point (18 atoms, 75 k-points): 8 s on 4 vCPUs (Intel Xeon 6975P-C).", "Our DFT code, HSE06 single point (18 atoms, 64 k-points): 39 s on 16 vCPUs (AMD EPYC).", "Our DFT code, r²SCAN single point with band energies (18 atoms, 108 k-points, bands at 4 k-points): 12 s on 4 vCPUs (AMD EPYC).", "Our DFT code, r²SCAN DFPT Γ-point phonons, permittivity and Born charges with their ground state (18 atoms, 100 k-points, further k-points of its own for the field's response): 76 s on 16 vCPUs (AMD EPYC).", "pydefect, finite-size charge corrections, 17 runs: 2 to 4 s each on 4 vCPUs, summing to 44 s.", "Its runs, timed or not, include those on the perfect crystal, and the semilocal search for the defect's structures."]}}